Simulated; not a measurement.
{"step": "HCO* → CO* + H*", "face": "NiAl(100)", "about": "Part of a network of reactions for the thermal atomic layer deposition of NiAl on itself. The slab was cut from the crystal at rev-vdW-DF2's lattice (a = 2.881 Å), and is 8.6 Å thick, with its lowest 57% of atoms held and Al outermost. In rev-vdW-DF2 its surface energy is 26% above that of the lowest face that was tried, (110), at chemical potentials midway between those of the film's equilibria with its two neighbouring solids. In rev-vdW-DF2's tests of this slab with Cl, CO and an adatom, a finer k-mesh than the energies' moved an energy of adsorption by up to 0.02 eV (1.4%), a wider cell (where the site was the same) by 0.007 eV (0.4%), and more held layers by 0.03 eV (1.9%), where the percentages are of those energies' mean size.", "method": "Plane-wave PAW DFT in our DFT code. rev-vdW-DF2 made the structures and vibrations, from starts that learned potentials proposed, and r²SCAN+rVV10, optB88-vdW and RPBE are single points on those structures. optB88-vdW is close kin to rev-vdW-DF2, so their agreement shows little, and RPBE has no dispersion, so it binds large fragments too weakly. A star marks what is adsorbed. Each fragment is alone in its cell on a clean face, where a film that grows is crowded and rough. Energies are electronic, with no zero-point energy unless they say so. The slab is Al48Ni36, with its lowest 48 atoms held, in a cell of 1.00 nm² by 25 Å, with a dipole correction. Its k-mesh is 2×2 shifted for structures and 3×3 shifted for energies, which are extrapolated from a Gaussian smearing of 0.2 eV. Each energy had a search for lower electronic states. rev-vdW-DF2's also tested for a magnet, and the other methods have spin only where it found one. Wavenumbers are with the slab held still, so by the reduced mass the stretch of a bond to one of its atoms is too low, by up to about half where that atom is much the lighter. Reactants and products are each at their lowest found, and apart, from runs that aren't among those timed here. Atoms count as bonded within 1.22 times the sum of their covalent radii plus 0.1 Å, and hollows of different stacking aren't told apart.", "search": "The learned potential PET-MAD began 18 scans and 40 guesses with the bonds half made, and refined the lowest, which it also tried at 24 other places. Another learned potential climbed from 32 copies of the lowest tops. DFT tried 2 of the lowest paths, and a lower one may exist. Moves between sites and conformers are taken to be faster than the step. One calculator jumped between all these structures, which is the likely cause of any warning on its trajectory's energy.", "known_errors": ["Against 15 barriers of small molecules on Ru, Rh, Ir and NiAl, derived from measurements (three are those of functionals that match molecular beams, one of them RPBE), the mean absolute error was 0.41 eV (46% of the mean size) in rev-vdW-DF2, 0.50 (55%) in r²SCAN+rVV10, 0.35 (39%) in optB88-vdW and 0.16 (18%) in RPBE. On average rev-vdW-DF2 put the 7 from the gas 0.56 eV (77%) too low, the 5 splittings on the surface 0.29 eV (31%) too low and the 3 recombinations 0.28 eV (22%) too high. In rev-vdW-DF2, 29 differences between them of over 0.2 eV (0.87 on average) were 58% off, and 86% had the right sign. So rev-vdW-DF2 missed our pass mark (0.2 eV and 25%, with differences under 50% off and 85% right in sign). RPBE met it. Trends between faces are barely tested. No measured case had a halogen, a precursor or a large ligand, or was on Mo or a silicide.", "A random 162 steps were searched again on PET-MAD alone, about three times as hard and from another seed. In rev-vdW-DF2 its top was over 0.1 eV lower (about 14% of a typical barrier) in 24, and that much higher in 11. Only 10 of the lower ones were converged saddles that lead to the products, and those were at most 0.5 eV lower.", "As a test of the program alone, VASP made r²SCAN+rVV10 single points on the same structures for 1099 steps of smaller fragments without spin. Its barriers differed from our DFT code's by a mean 0.004 eV (0.6% of their mean size), and by at most 0.03."], "outcome": "The top is a saddle that was converged on DFT's forces, with a negative curvature along its mode. DFT relaxations from its two sides gave the structures before and after it. Those could stop at 0.05 eV/Å, so either may be a shelf and no true minimum.", "top_above_the_reactants_eV": {"rev-vdW-DF2": 1.84, "r²SCAN+rVV10": 1.85, "optB88-vdW": 1.93, "RPBE": 1.98, "range": "0.14 eV, 7% of their mean size (0.09 eV without RPBE)"}, "reaction_energy_eV": {"rev-vdW-DF2": 0.56, "r²SCAN+rVV10": 0.51, "optB88-vdW": 0.57, "RPBE": 0.67, "range": "0.16 eV, 28% of their mean size (0.06 eV without RPBE)", "signs": "agree"}, "rates": {"about": "By transition-state theory, at kT/h over the highest in free energy of the top and the two sides, with no tunnelling, diffusion or count of equivalent paths. Where two fragments meet, a constant is per site, and is to be multiplied by both coverages. The adsorbate's atoms vibrate harmonically on a rigid slab, with imaginary modes and those under 50 cm⁻¹ raised to that, which understates the entropy of what is loosely bound.", "°C": [200, 300, 400], "forward": {"rev-vdW-DF2_zero_point_change_to_the_top_eV": -0.16, "rev-vdW-DF2_prefactor_over_the_top_at_300_°C_per_s": "1.4e+13", "log10_rate_constant_per_s": {"rev-vdW-DF2": [-4.8, -1.6, 0.7], "r²SCAN+rVV10": [-4.9, -1.7, 0.6], "optB88-vdW": [-5.8, -2.4, 0.0], "RPBE": [-6.3, -2.8, -0.4], "range": [1.5, 1.2, 1.1], "range_without_RPBE": [1.0, 0.8, 0.7]}}, "backward": {"rev-vdW-DF2_zero_point_change_to_the_top_eV": -0.03, "rev-vdW-DF2_prefactor_over_the_top_at_300_°C_per_s": "8.3e+12", "log10_rate_constant_per_s": {"rev-vdW-DF2": [-0.4, 1.9, 3.6], "r²SCAN+rVV10": [-1.1, 1.4, 3.2], "optB88-vdW": [-1.2, 1.3, 3.0], "RPBE": [-0.7, 1.7, 3.4], "range": [0.8, 0.6, 0.6], "range_without_RPBE": [0.8, 0.6, 0.6]}}}, "in_rev-vdW-DF2": {"apart": {"HCO*": "C to 2 Al; O to 2 Al", "CO*": "C to 4 Al and 1 Ni; O to 2 Al", "H*": "H to 1 Al"}, "along_the_path": {"before": {"eV_against_the_top_on_the_structures_mesh": -1.84, "parting_C1–H2_Å": 1.1, "bonded": "C to 2 Al; O to 2 Al"}, "top": {"eV_against_the_top_on_the_structures_mesh": 0.0, "parting_C1–H2_Å": 1.84, "bonded": "C to 4 Al and 1 Ni; H to 1 Al; O to 2 Al"}, "after": {"eV_against_the_top_on_the_structures_mesh": -1.18, "parting_C1–H2_Å": 4.26, "bonded": "C to 4 Al and 1 Ni; H to 1 Al; O to 2 Al"}}, "at_the_top": {"bonds_to_the_slab_Å": {"C1–Al(s)": [1.94, 2.15, 2.32, 2.47], "C1–Ni(s)": [2.04], "H2–Al(s)": [1.65], "O3–Al(s)": [1.96, 1.97]}, "own_bonds_Å": {"C1–O3": 1.42}, "bader_charge_e": -2.64, "bader_charges_e": {"C1": -0.8, "H2": -0.49, "O3": -1.35}, "work_function_eV": {"clean": 4.22, "with_it": 4.36}, "d_band_centre_of_the_bonded_atoms_when_clean_eV": -1.98, "largest_move_of_a_slab_atom_Å": 0.19, "wavenumbers_cm-1": "775i 290 319 351 433 500 536 934 1629", "structure_Å": "C1 0.00 0.00 0.61; H2 1.47 0.55 1.57; O3 -0.98 0.81 1.23; Ni(s) -0.09 0.28 -1.41; Al(s) 1.93 0.72 0.00; Al(s) -2.23 -0.02 -0.03; Al(s) 0.27 -1.85 0.07; Al(s) -0.65 2.30 -0.01"}}, "run_times": ["a search for a fragment's poses with the learned potential PET-MAD (87 atoms): 238 s on 16 vCPUs (Intel Xeon).", "a search for a step's saddles with the learned potential PET-MAD (87 atoms): 723 s on 16 vCPUs (Intel Xeon).", "rev-vdW-DF2 search for a saddle and its ends in our DFT code, with the learned potential PET-MAD choosing the steps (87 atoms): 761 s on 16 vCPUs (Intel Xeon).", "rev-vdW-DF2 relaxation of a slab in our DFT code (84 atoms): 53 s on 16 vCPUs (Intel Xeon).", "rev-vdW-DF2 single point on a slab in our DFT code, with a search for lower electronic states, 3 runs (84 to 87 atoms): 25 to 516 s each on 16 vCPUs (AMD EPYC, Intel Xeon).", "r²SCAN+rVV10 single point on a slab in our DFT code, with a search for lower electronic states, 2 runs (84 to 87 atoms): 210 to 214 s each on 16 vCPUs (Intel Xeon).", "optB88-vdW single point on a slab in our DFT code, with a search for lower electronic states, 2 runs (84 to 87 atoms): 37 to 83 s each on 16 vCPUs (AMD EPYC, Intel Xeon).", "RPBE single point on a slab in our DFT code, with a search for lower electronic states, 2 runs (84 to 87 atoms): 38 to 58 s each on 16 vCPUs (AMD EPYC, Intel Xeon).", "searches for saddles and their ends with a learned potential, and not DFT (87 atoms): 17 s on one shared H100.", "rev-vdW-DF2 force constants of an adsorbate by finite differences in our DFT code (87 atoms): 198 s on 16 vCPUs (AMD EPYC)."]}